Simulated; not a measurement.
{"formula": "WCo2Ni", "space_group": "P4/mmm", "property": "Bader charges", "method": {"name": "r²SCAN, with Bader's analysis of the density", "program": "our DFT code", "known_error": "In our tests on over 100 crystals, our DFT code's and VASP's mean charges of an element differed by 0.01 e in the median, and by about 0.3 e at most, in perchlorates, where our DFT code's match a calculation with all the electrons."}, "notes": ["A Bader charge is not an oxidation state: in a salt it's usually smaller, and in an alloy it also counts how the atoms share the space.", "Our own script averages the atoms' charges, and gives any maximum of the density on a bond between two like atoms of a non-metal or metalloid to those atoms.", "Electrons between the atoms, as in an electride, count as an atom's unless the density has a maximum there.", "The values leave out spin–orbit coupling.", "The remaining notes are on the crystal's structure and ground state.", "r²SCAN puts the magnetic metals Cr, Fe and Co too low in energy beside many of their compounds, so one that has been made can seem unstable, most of all where that element is among its competing phases.", "r²SCAN can give a metal moments that are too large, or that the real one lacks, and can choose the wrong order."], "values": {"mean_charges_e": {"W": 0.73, "Co": -0.21, "Ni": -0.31}, "mean_basin_volumes_Å3": {"W": 13.5, "Co": 10.8, "Ni": 10.9}}, "structure": {"cell": {"a": 3.639, "c": 3.475}, "sites": [["W", "1a", 0, 0, 0], ["Co", "2e", 0, 0.5, 0.5], ["Ni", "1c", 0.5, 0.5, 0]], "relaxed_in": "r²SCAN", "starting_structure": "a calculated one from the Alexandria database"}, "ground_state": {"method": "r²SCAN", "program": "our DFT code", "energy_above_hull_meV_per_atom": 149, "magnetic_order": "antiferromagnetic"}, "run_times": {"this_property": ["Our DFT code, r²SCAN single point with Bader charges (8 atoms, 2,268 k-points, spin-polarised): 55 s on 16 vCPUs (Intel Xeon)."]}}